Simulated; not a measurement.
{"formula": "Cs2BeSnSe4", "space_group": "Fddd", "property": "Mössbauer parameters", "of": {"nucleus": "119Sn"}, "method": {"name": "r²SCAN+rVV10", "program": "dft", "known_error": "In our tests its isomer shifts missed 27 measured ones by 0.12 mm/s on average, and its splittings were typically a quarter off, and too large for tin(II)."}, "notes": ["The parameters are for atoms at rest. Velocities are for the γ ray of 23.87 keV. The splitting has the sign of eQVzz, for the excited level's tabulated quadrupole moment Q of −132 mb (Stone, IAEA, INDC(NDS)-0833, 2021).", "The isomer shift is against CaSnO₃ or SnO₂, from the density at the nucleus by a straight line that is fitted to the measured shifts of 27 sites. How well it ranks similar crystals hasn't been tested.", "Spin–orbit coupling is left out, which can move the gradients at and beside Sn. In our tests it moved some heavy elements' by next to nothing, and Bi's in Bi₂Se₃ by over half.", "The remaining notes are on the crystal's structure and ground state.", "The gap in r²SCAN+rVV10 is typically 20 to 30% too narrow, by our tests."], "structure": {"origin_choice": 2, "cell": {"a": 6.109, "b": 13.964, "c": 24.954}, "sites": [["Cs", "16g", 0.125, 0.125, 0.4455], ["Be", "8a", 0.125, 0.125, 0.125], ["Sn", "8b", 0.125, 0.125, 0.625], ["Se", "32h", 0.0998, 0.2833, 0.3209]], "relaxed_in": "r²SCAN+rVV10", "starting_structure": "a calculated one from the Alexandria database"}, "values": {"sites": {"Sn": {"isomer_shift_mm_per_s": 1.43, "quadrupole_splitting_mm_per_s": 0.17, "Vzz_1e21_V_per_m2": -2.09, "asymmetry": 0.13, "Vzz_axis": "along a"}}}, "ground_state": {"method": "r²SCAN+rVV10", "program": "dft", "energy_above_hull_meV_per_atom": 28, "magnetic_order": "none"}, "notes_on_the_results": {"notes": ["By Löwdin's projections, Sn's valence shell holds 1.17 s and 2.08 p electrons, of which the p orbital along the axis of Vzz holds 0.65 electrons, and the two across it 0.71 each on average. These counts move charge from anions to cations, so they compare only between sites with like neighbours, and to about 0.03 electron. In our tests an imbalance of under 0.2 electron followed the gradient poorly. In a few test crystals an s electron was worth about +3.6 mm/s of shift, and a p electron −0.4."]}, "run_times": {"this_property": ["r²SCAN+rVV10 single point with electric field gradients (16 atoms, 80 k-points): 21 s on 16 vCPUs (Intel Xeon).", "r²SCAN+rVV10 single point (16 atoms, 80 k-points): 20 s on 16 vCPUs (Intel Xeon).", "Together these used 11 vCPU-minutes."]}}